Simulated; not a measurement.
{"formula": "Cs2Cu5Se4", "space_group": "Cmcm", "property": "band gap", "method": {"name": "HSE06, without phonons or spin–orbit coupling", "program": "dft", "known_error": "In our tests HSE06 closed several narrow gaps, of up to 0.3 eV, and an optical one of 0.75 eV. A zero can also be false where the real crystal has a lower symmetry."}, "notes": ["The calculation keeps the crystal's symmetry, so it could miss a gap that needs orbitals or charges to order, or atoms to pair."], "values": {"band_gap_eV": 0.0}, "structure": {"cell": {"a": 3.982, "b": 19.602, "c": 13.2}, "sites": [["Cs", "4a", 0, 0, 0], ["Cs", "4c", 0, 0.1399, 0.25], ["Cu", "4c", 0, 0.9132, 0.25], ["Cu", "8f", 0, 0.216, 0.5414], ["Cu", "8f", 0, 0.3496, 0.1586], ["Se", "4c", 0, 0.4778, 0.25], ["Se", "4c", 0, 0.7916, 0.25], ["Se", "8f", 0, 0.3418, 0.5196]], "relaxed_in": "r²SCAN", "starting_structure": "a calculated one from the Materials Project"}, "ground_state": {"method": "r²SCAN", "program": "dft", "energy_above_hull_meV_per_atom": 12, "band_gap_eV": 0.0, "magnetic_order": "none"}, "notes_on_the_results": {"notes": ["The remaining notes are on the crystal's structure and ground state.", "The ground state's Fermi level lies about 0.4 eV below a gap of about 1.0 eV, with 2 holes between them for every 22 atoms."]}, "run_times": {"this_property": ["HSE06 single point with band energies (22 atoms, 40 k-points, bands at 6 k-points): 76 s on 32 vCPUs (AMD EPYC).", "HSE06 single point (22 atoms, 40 k-points): 64 s on 32 vCPUs (AMD EPYC).", "Together these used 75 vCPU-minutes."]}}